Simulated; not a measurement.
{"formula": "CaBr2·6H2O", "space_group": "P321", "property": "point defect", "of": {"defect": "Ca vacancy"}, "method": {"name": "r²SCAN+rVV10 supercell at one k-point, searched from several starting structures in PBEsol, corrected for its size, and set against HSE06's band edges", "program": "VASP 6.6.1, with our DFT code for the band edges and the permittivity, and pydefect 0.10.1 for the correction"}, "notes": ["Charges from +2 to −2 were calculated, in a supercell of 126 atoms whose images lie 11.2 Å apart. There, at one mean-value k-point, away from Γ, VASP relaxed 13 defect structures with PBEsol, and then, with r²SCAN+rVV10, the best at each charge that the defect held. A relaxation stops, often at its first step in the second functional, once it is predicted to gain under 4 meV more in the first or 8 meV in the second, and that gain is counted. One that runs out of steps may have up to 50 meV left. The size correction (after Kumagai and Oba) uses a static permittivity of 5.4 to 9.3 by axis.", "The remaining notes are on the crystal's structure and ground state.", "The gap in r²SCAN+rVV10 is typically 20 to 30% too narrow, by our tests."], "caution": "Some of these results are doubtful; see the notes after them.", "values": {"stable_charges": null, "transition_levels": null, "formation_energy_with_fermi_level_at_valence_band_top_eV": null, "formation_energy_with_fermi_level_in_mid_gap_eV": null}, "structure": {"cell": {"a": 8.053, "c": 3.903}, "sites": [["Ca", "1a", 0, 0, 0], ["O", "3e", 0.3015, 0, 0], ["O", "3f", 0.7952, 0, 0.5], ["H", "6g", 0.0968, 0.4229, 0.0984], ["H", "6g", 0.1097, 0.7759, 0.5286], ["Br", "2d", "1/3", "2/3", 0.4447]], "relaxed_in": "r²SCAN+rVV10", "starting_structure": "a measured one from the Crystallography Open Database"}, "ground_state": {"method": "r²SCAN+rVV10", "program": "our DFT code", "energy_above_hull_meV_per_atom": 0, "magnetic_order": "none"}, "notes_on_the_results": {"notes": ["The band edges are HSE06's, by our DFT code, 5.4 eV apart. Aligned by the mean electrostatic potential, HSE06's valence-band top lies 0.44 eV below r²SCAN+rVV10's, and its conduction-band bottom 0.38 eV above r²SCAN+rVV10's, whose gap is 4.54 eV with the supercell's settings. Unless it is said below, a deep level stays put while those edges move, so its depth changes by that edge's shift.", "The defect's levels aren't settled, since at a charge of 0 a run didn't finish or didn't settle.", "The study goes on without counting those runs of the defect, so none of the numbers below is settled. That leaves no calculated state at a charge of 0, though one there may be stable. It may lie far lower, so any formation energy below may be far too high, and any charge beyond those that were calculated is a guess. As the Fermi level rises through the gap, the defect's charge goes from 0 to −1, then −2. (0/−1) isn't settled: at a charge of 0, a state that holds its hole may be missing. (−1/−2) isn't settled: at a charge of −1, not every starting structure settled in the search for a distortion that traps its hole. It isn't known whether the defect can turn positive.", "At a charge of −2, its 9 nearest O (at first 2.43 to 2.56 Å away) move by up to 0.2 Å outwards and 0.2 Å inwards.", "Formation energy, not settled: 1.00 eV with the Fermi level in mid-gap (5.87 eV or less at the valence-band top and −4.37 eV at the conduction-band bottom), under the conditions of growth that favour the defect most, with a chemical potential, counted from the element at 0 K, of −5.43 eV for Ca, in equilibrium with Br₂ gas at 1000 K and 1 bar and solid H₂O from the Materials Project. Under the conditions that favour it least, it costs 0.21 eV more. Where the energy is below zero, the defect would form until it had moved the Fermi level.", "At a charge of +2 and 0 at least one starting structure didn't settle, or rearranged the whole cell, and is left out. At a charge of 0 or above, the vacancy's holes can bond the anions around it in many ways. So further starting structures brought those anions together, or moved one towards the empty site. The most promising new structures, if any, were also relaxed in r²SCAN+rVV10, and count where it finds them clearly lower. A still lower one isn't ruled out.", "These further numbers aren't settled. With a calculated band mass of 1.5 free-electron masses, a hydrogen-like model would bind the hole at a charge of −1 by roughly 1.9 eV, though it doesn't hold for so tight an orbit.", "The remaining notes are on the crystal's structure and ground state.", "Its volume ends 5% smaller than in the measured structure from which it began. The calculation leaves out thermal and zero-point expansion."], "on_the_method": {"known_error": "This sort of defect wasn't checked systematically, but donors' levels deeper than 0.1 eV were 0.4 eV from measured ones on average, and anion vacancies' 0.6 eV; formation energies were 0.5 eV off for Schottky and Frenkel pairs, nearly all in halides, and a like calculation of neutral oxygen vacancies was 0.8 eV off."}}, "run_times": {"this_property": ["Our DFT code, r²SCAN single point, 2 runs (21 atoms): 8 s (45 k-points) and 10 s (250 k-points) on 4 vCPUs (AMD EPYC).", "Our DFT code, r²SCAN single point with band energies (21 atoms, 45 k-points, bands at 71 k-points): 7 s on 16 vCPUs (AMD EPYC).", "Our DFT code, r²SCAN single point with band energies (21 atoms, 45 k-points, bands at 4 k-points): 9 s on 4 vCPUs (AMD EPYC).", "Our DFT code, HSE06 single point (21 atoms, 36 k-points): 20 s on 16 vCPUs (Intel Xeon).", "Our DFT code, r²SCAN single point with band energies (21 atoms, 128 k-points, bands at 4 k-points): 12 s on 4 vCPUs (AMD EPYC).", "Our DFT code, r²SCAN DFPT Γ-point phonons, permittivity and Born charges with their ground state (21 atoms, 45 k-points, further k-points of its own for the field's response): 29 s on 16 vCPUs (AMD EPYC).", "pydefect, finite-size charge corrections, 8 runs: 2 to 4 s each on 4 vCPUs, summing to 21 s.", "Its runs, timed or not, include those on the perfect crystal, and any on an element, but not those behind its hull of competing phases."]}}